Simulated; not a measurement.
{"formula": "NaFeO2", "space_group": "R-3m", "property": "band gap and magnetic moments under pressure", "method": {"name": "r²SCAN+U (U = 2.5 eV on Fe), from cells of slightly less and more volume with the shape and atoms relaxed, at 0 K", "program": "dft", "known_error": "In our tests of r²SCAN on nine mostly stiff crystals without moments, the gap's dE/d ln V was on average 1.0 eV from the measured one and its dE/dP 7 meV per GPa, though a soft crystal's error per GPa can be many times that, and those tests say nothing of a magnet's slopes."}, "notes": ["The remaining notes are on the crystal's structure and ground state.", "In our tests on oxides, the gap in r²SCAN with a U missed measured ones by 0.5 eV on average, and was about as often too wide as too narrow.", "r²SCAN+U can choose the wrong magnetic order, or give one to a crystal that really has none."], "values": {"gap_slope_with_pressure_meV_per_GPa": -10.5, "gap_slope_with_log_volume_eV": 1.32, "least_direct_gap_slope_with_log_volume_eV": 1.04, "log_moment_slope_with_log_volume": 0.01, "hydrostatic_bulk_modulus_GPa": 126}, "structure": {"cell": {"a": 3.029, "c": 16.04}, "sites": [["Na", "3a", 0, 0, 0], ["Fe", "3b", 0, 0, 0.5], ["O", "6c", 0, 0, 0.2344]], "relaxed_in": "r²SCAN+U (U = 2.5 eV on Fe)", "starting_structure": "a calculated one from the Materials Project"}, "ground_state": {"method": "r²SCAN+U", "program": "dft", "energy_above_hull_meV_per_atom": 0, "band_gap_eV": 1.93, "magnetic_order": "antiferromagnetic"}, "notes_on_the_results": {"notes": ["With 2% less and more volume (steps of 0.02 in ln V), and the shape and atoms relaxed, in the same magnetic order, the pressure changes by +2.63 and −2.41 GPa, which is a bulk modulus of 126 GPa. Each 1% of volume changes a by 0.28% and c by 0.45%.", "The r²SCAN+U gap changes by −27 meV when squeezed and by +26 meV when stretched, so dE/d ln V is 1.32 eV and dE/dP is −10.5 meV per GPa.", "The least direct gap changes by −22 meV when squeezed and by +20 meV when stretched, so its dE/d ln V is 1.04 eV and its dE/dP is −8.2 meV per GPa.", "The integral of the spin density's size, which is 1.25 μB per atom, changes by −0.01% when squeezed and by +0.01% when stretched, so d ln m/d ln V is 0.01."]}, "run_times": {"this_property": ["r²SCAN+U relaxation in a fixed cell, 5 runs (8 atoms, 432 k-points, spin-polarised): from 6 s (1 step) to 9 s (3 steps) on 16 vCPUs (AMD EPYC), summing to 37 s.", "r²SCAN+U single point with band energies, 3 runs (8 atoms, 432 k-points, bands at 42 k-points, spin-polarised): 12 to 14 s each on 4 vCPUs (AMD EPYC), summing to 39 s.", "Together these used 12 vCPU-minutes."]}}